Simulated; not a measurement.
{"formula": "Mg2RhPt", "space_group": "Fm-3m", "property": "orbital make-up of the electronic states", "method": {"name": "r²SCAN, with Löwdin's projections of the states", "program": "our DFT code", "known_error": "In our tests on 61 crystals, our DFT code and VASP agreed within 0.05 eV on a centre and 1 point on a share nine times in ten, but another choice of orbitals often changes a share by 10 to 60% of itself, and typically moves a centre by 0.1 eV, or by 0.3 for an early metal's d and 0.7 for a metal's p."}, "notes": ["Our DFT code projects the states on free atoms' orbitals, made orthogonal by Löwdin's method, and our own script averages over energy, so counts and shares are approximate.", "A shell's centre is the mean energy of the middle 80% of its filled states, over all its element's atoms, and its marks are the means around their 10% and 90% points. Its count includes its share of the bonds, so a formally empty shell has one too.", "Energies are from the Fermi level, and states are counted down to −12 eV. A shell may have gaps between its marks, so its centre is a mean and needn't be a level. Weight in a distant band can pull a mark far out, and the centre too.", "Densities of states are of both spins, and are converged to about 5%, except beside narrow peaks and in dips. Those at the Fermi level are averaged over about 0.1 eV, so beside a steep edge they take in its tail.", "These states are calculated without spin–orbit coupling, which would split Pt 5d."], "caution": "Some of these results are doubtful; see the notes after them.", "structure": {"cell": {"a": 6.21}, "sites": [["Mg", "8c", 0.25, 0.25, 0.25], ["Rh", "4a", 0, 0, 0], ["Pt", "4b", 0.5, 0.5, 0.5]], "relaxed_in": "r²SCAN", "starting_structure": "a calculated one from the Open Quantum Materials Database"}, "values": {"filled_shells": {"Rh 4d": {"electrons_per_atom": 8.9, "centre_eV": -1.81, "lower_mark_eV": -3.9, "upper_mark_eV": -0.8}, "Pt 5d": {"electrons_per_atom": 9.4, "centre_eV": -3.15, "lower_mark_eV": -4.3, "upper_mark_eV": -1.4}}, "states_at_the_fermi_level_per_eV_per_atom": 0.33, "mean_states_per_eV_per_atom_in_ranges_from_the_fermi_level": {"−1.5 to 0 eV": 1.03, "−0.3 to 0 eV": 0.37, "0 to 0.3 eV": 0.27, "0 to 1.5 eV": 0.26}, "shares_at_the_fermi_level_percent": {"Rh 4d": 42, "Pt 5d": 17, "the rest": 41}, "states_at_the_fermi_level_per_eV_per_atom_of_its_element": {"Rh 4d": 0.57, "Pt 5d": 0.23}}, "ground_state": {"method": "r²SCAN", "program": "our DFT code", "energy_above_hull_meV_per_atom": 0, "magnetic_order": "none"}, "notes_on_the_results": {"notes": ["Within 1.5 eV of the Fermi level the density of states, per eV and atom and averaged over about 0.1 eV, is highest (2.24) at −1.35 eV. It stays above half of that from −1.83 to −0.93 eV, which reaches beyond those 1.5 eV. Within 1.5 eV of the Fermi level it is lowest (0.13) at +0.70 eV.", "The rest of the states lies in shells that aren't named, such as most elements' outer s, or in no orbital, as between the atoms. At the Fermi level it is so large that the named shells are a poor description. Most metals' empty p shells aren't projected on, so their neighbours' counts and shares take in part of that weight."]}, "run_times": {"this_property": ["Our DFT code, r²SCAN single point with density of states (4 atoms, 10×10×10 k-mesh, 18×18×18 k-mesh for the density of states): 10 s on 4 vCPUs (AMD EPYC)."]}}